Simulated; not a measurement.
{"film": "amorphous In–Ga–Zn oxide (In:Ga:Zn = 1:1:2)", "defect": "one H in an oxygen vacancy", "method": "Plane-wave PAW DFT in VASP 6.6.1, with the potentials In_d, Ga_d_GW, Zn, O and H, at 450 eV, in a periodic amorphous cell of about 72 metal atoms, made self-consistent at the one k-point (¼, ¼, ¼). Each run begins with a rough one in PBEsol, which in a charged cell gives a BRMIX warning, as it starts from neutral atoms. Every run is a single point at a structure that r²SCAN relaxed in our DFT code, in a cell that a learned potential had quenched. A defect's structure is a minimum from a search about one site. It needn't be the lowest there, nor its charge the stable one. The cell has one defect for about 100 O, and a uniform background cancels any charge. Its O are matched to the perfect film's by the least movement, which also names any vacant site, and a distance from the defect is from the nearest of that site and its H. r²SCAN and LAK are meta-GGAs, and HSE06 is a screened hybrid. A hyperfine coupling, as ESR or ENDOR sees it, is between the cell's one unpaired electron and a nucleus, with the atoms at rest, scalar relativity and no spin–orbit coupling. It has an isotropic (Fermi contact) part and a dipolar one, and its principal values include both. The core's polarisation is included for O, and left out for the metals. The nuclear g-factors are 5.586 for ¹H, −0.758 for ¹⁷O, 1.231 for ¹¹⁵In, 1.344 for ⁶⁹Ga and 0.350 for ⁶⁷Zn, from PySCF's table. An atom's spin is that within its own sphere, so the atoms' spins add up to less than one, and H's small sphere holds only about 37% of a neutral H atom's. The spread is the share of the atoms over which the spin lies, by the participation ratio of their spins' sizes. The pattern's standard deviation is that in field of all the ESR lines together, resolved splittings included, from the couplings of all the cell's In, Ga and H, taken as those isotopes, over all directions, at a g of 2 and in a much greater field. It isn't one line's width, and where one nucleus gives most of it, ESR may see separate lines. In, Ga and Zn count as bonded to O within 2.65, 2.35 and 2.5 Å, and to H within 2.45, 2.2 and 2.25, and H to O within 1.3.", "film's_making": "The film is modelled by 8 cubic, periodic and stoichiometric cells of 162 atoms, with no surface and no hydrogen of their own. A learned potential cooled each from a melt, at 30 K/ps from 1,900 to 700 K, at no pressure. Most compositions were cooled more slowly, but those like this one then tend to crystallise. r²SCAN relaxed the cells to zero pressure, though a cube keeps a shear stress of about 1 GPa, and aged them: it put a vacancy (neutral, and +2) or a proton at each O, or a hydride beside each metal atom, relaxed, undid that and relaxed again, and kept any form that was over 0.04 eV lower with no O–O or metal–metal bond. A wider search can still find lower ones. A sputtered or ALD film isn't made so, and its structure may differ.", "known_errors": "Such a form is almost never the stable one, and many sites have none. Of about 2,100, 99% lay over the mean of the two neighbouring charges in HSE06, and a neutral H atom by 1.7 to 3.2 eV. In eight small radicals in r²SCAN, each element's largest principal values were on average within 3% of those of PySCF with all electrons. In another, whose spin lies in a p orbital of O, r²SCAN's isotropic part there was 50% too large, and HSE06's 4%. At a Zn with spin in its d shell, the core's term that is left out can exceed the isotropic coupling. In six defects' cells in r²SCAN, four k-points moved the largest isotropic coupling by at most 3%, though in three the gap closed, so a larger cell, which wasn't tried, might not hold the electron so. LAK's and HSE06's values are at r²SCAN's structure, and would differ at their own. No second code has repeated a film.", "lab_check": "Against the largest principal values at ten nuclei, of interstitial Zn in ZnSe, H in CaF₂, muonium in MgO and the radicals ZnH, GaO and InO, HSE06's median miss was 5%, with eight within 30%, which passes our bars of 15% and three quarters. r²SCAN's was 5%, and LAK's 6%. But the only Ga and In among them, in GaO and InO, were 46 and 68% too small in HSE06, 30 and 44% in r²SCAN, and 10 and 12% in LAK. We found no measured coupling of a vacancy, or in a film.", "series": "Hyperfine couplings: single H atoms in oxygen vacancies in amorphous In–Ga–Zn oxide (In:Ga:Zn = 1:1:2)", "cell": {"name": "cell 8, site 79", "atoms_with_no_defect": "In18 Ga18 Zn36 O90", "side_Å": 12.73, "film's_density_g/cm³": 5.67}, "charge": "0", "hydrogen_is": "H on metal", "metals_about_the_vacant_site_in_the_perfect_film": "Ga2Zn", "atoms_within_4_Å_of_the_defect_or_described_below,_by_their_numbers_in_this_cell,_xyz_in_Å": "the vacant site: 1.33 -0.28 1.70; H 161: 0.00 0.00 0.00; Ga 20: 0.46 -1.47 -0.62; Ga 31: 2.68 1.05 1.73; In 7: -2.08 -0.02 0.60; O 84: -1.38 -1.93 -0.04; Zn 68: 0.22 -0.44 3.94; O 131: 2.10 -0.52 -1.28; O 95: -1.56 1.98 0.90; O 91: 1.99 2.14 0.45; Zn 64: 2.02 1.43 -1.37; O 152: 1.38 -2.78 0.37; Zn 54: -1.31 1.39 -2.20; O 159: 4.20 0.34 0.96; O 158: 0.41 2.14 -2.12; Zn 63: 3.60 -1.16 -0.26; O 88: -1.21 0.72 3.26; Zn 57: 2.68 -3.15 1.90; O 141: -2.90 0.51 -1.29; O 139: -0.68 -2.02 3.51; O 110: 0.23 -2.14 -2.44; O 93: 3.36 2.06 3.13; O 146: 1.83 -3.08 3.65; O 118: 1.25 0.35 5.34; Ga 30: 2.49 1.72 4.69; O 134: 4.22 -2.58 0.88; Zn 70: 5.08 -1.16 2.18; O 114: -1.64 -0.03 -3.62; In 5: 0.88 3.82 0.63; Zn 62: 5.11 2.93 2.89", "electrons": "one more than O²⁻, OH⁻, H⁻ and H₂ need", "energy_over_the_mean_of_the_two_neighbouring_charges'_forms_in_HSE06_in_dft,_which_is_positive_if_this_form_is_never_the_stable_one_eV": 1.17, "spin's_spread": {"r²SCAN": 0.03, "LAK": 0.032, "HSE06": 0.026}, "atom_with_the_most_spin_in_its_sphere": {"r²SCAN": "Ga 31", "LAK": "Ga 31", "HSE06": "Ga 31"}, "nuclei,_which_are_any_H_and_the_atoms_with_the_most_spin_or_contact_density": [{"nucleus": "¹H of atom 161", "neighbours_(and_how_many_O_each_metal_has)": "Ga at 1.66 Å (4 O), In at 2.17 Å (4 O); nearest O at 2.38 and 2.51 Å", "spin_in_s,_p_and_d": {"r²SCAN": "0.004 0.000 0.000", "LAK": "0.005 0.000 0.000", "HSE06": "0.003 0.000 0.000"}, "isotropic_coupling_MHz": {"r²SCAN": 17.4, "LAK": 18.2, "HSE06": 13.2}, "principal_values_MHz": {"r²SCAN": [15.6, 15.7, 21.0], "LAK": [16.3, 16.5, 21.6], "HSE06": [11.2, 11.3, 17.0]}}, {"nucleus": "⁶⁹Ga of atom 31", "neighbours": "O at 1.82, 1.85 and 1.86 Å; nearest metal Ga at 3.04 Å", "from_the_defect_Å": 1.89, "in_the_perfect_film": "O at 1.81, 1.85, 1.86 and 1.86 Å; nearest metal Zn at 3.05 Å", "moved_from_there_Å": 0.19, "spin_in_s,_p_and_d": {"r²SCAN": "0.108 0.115 0.004", "LAK": "0.109 0.111 0.003", "HSE06": "0.111 0.117 0.007"}, "isotropic_coupling_MHz": {"r²SCAN": 2074, "LAK": 2128, "HSE06": 2113}, "principal_values_MHz": {"r²SCAN": [2000, 2001, 2221], "LAK": [2051, 2052, 2282], "HSE06": [2036, 2038, 2266]}}, {"nucleus": "¹⁷O of atom 93", "neighbours_(and_how_many_O_each_metal_has)": "Ga at 1.82 Å (4 O), Ga at 1.86 Å (3 O), Zn at 1.97 Å (4 O)", "from_the_defect_Å": 3.42, "in_the_perfect_film": "Ga at 1.82 Å (4 O), Ga at 1.86 Å (4 O), Zn at 1.98 Å (4 O)", "moved_from_there_Å": 0.18, "spin_in_s,_p_and_d": {"r²SCAN": "0.008 0.061 0.000", "LAK": "0.008 0.065 0.000", "HSE06": "0.008 0.059 0.000"}, "isotropic_coupling_MHz": {"r²SCAN": -69.7, "LAK": -70.9, "HSE06": -71.0}, "principal_values_MHz": {"r²SCAN": [-57.0, -57.4, -94.8], "LAK": [-58.6, -58.9, -95.2], "HSE06": [-58.1, -58.8, -96.0]}}, {"nucleus": "¹⁷O of atom 91", "neighbours_(and_how_many_O_each_metal_has)": "Ga at 1.82 Å (3 O), Zn at 1.96 Å (4 O), In at 2.02 Å (4 O)", "from_the_defect_Å": 2.8, "in_the_perfect_film": "Ga at 1.81 Å (4 O), Zn at 1.96 Å (4 O), In at 2.02 Å (5 O)", "moved_from_there_Å": 0.2, "spin_in_s,_p_and_d": {"r²SCAN": "0.005 0.049 0.000", "LAK": "0.005 0.053 0.000", "HSE06": "0.005 0.047 0.000"}, "isotropic_coupling_MHz": {"r²SCAN": -44.1, "LAK": -45.3, "HSE06": -44.3}, "principal_values_MHz": {"r²SCAN": [-33.6, -34.3, -64.5], "LAK": [-34.6, -35.5, -65.9], "HSE06": [-34.2, -34.8, -63.9]}}, {"nucleus": "⁶⁷Zn of atom 68", "neighbours": "O at 1.87, 1.91 and 1.96 Å; nearest metal Ga at 3.02 Å", "from_the_defect_Å": 2.51, "in_the_perfect_film": "O at 1.90, 1.91, 1.99 and 2.03 Å; nearest metal Ga at 3.22 Å", "moved_from_there_Å": 0.59, "spin_in_s,_p_and_d": {"r²SCAN": "0.005 0.009 0.008", "LAK": "0.003 0.009 0.010", "HSE06": "0.005 0.010 0.006"}, "isotropic_coupling_MHz": {"r²SCAN": 21.9, "LAK": 13.9, "HSE06": 22.1}, "principal_values_MHz": {"r²SCAN": [18.5, 20.1, 27.0], "LAK": [10.0, 11.9, 19.7], "HSE06": [18.9, 20.3, 27.1]}}, {"nucleus": "⁶⁷Zn of atom 62", "neighbours": "O at 1.97, 1.98, 2.01 and 2.02 Å; nearest metal Zn at 2.89 Å", "from_the_defect_Å": 5.1, "in_the_perfect_film": "O at 1.98, 2.00, 2.02 and 2.02 Å; nearest metal Zn at 2.91 Å", "moved_from_there_Å": 0.13, "spin_in_s,_p_and_d": {"r²SCAN": "0.004 0.003 0.002", "LAK": "0.004 0.003 0.002", "HSE06": "0.004 0.003 0.001"}, "isotropic_coupling_MHz": {"r²SCAN": 20.3, "LAK": 18.5, "HSE06": 18.5}, "principal_values_MHz": {"r²SCAN": [19.2, 19.5, 22.1], "LAK": [17.4, 17.7, 20.5], "HSE06": [17.5, 17.7, 20.1]}}, {"nucleus": "¹¹⁵In of atom 5", "neighbours": "O at 2.02, 2.05, 2.12 and 2.15 Å; nearest metal Zn at 3.14 Å", "from_the_defect_Å": 3.97, "in_the_perfect_film": "O at 2.02, 2.05, 2.14, 2.16 and 2.61 Å; nearest metal Zn at 3.16 Å", "moved_from_there_Å": 0.1, "spin_in_s,_p_and_d": {"r²SCAN": "0.002 0.001 0.000", "LAK": "0.001 0.001 0.000", "HSE06": "0.002 0.001 0.000"}, "isotropic_coupling_MHz": {"r²SCAN": 49.8, "LAK": 33.0, "HSE06": 48.3}, "principal_values_MHz": {"r²SCAN": [48.0, 48.6, 52.7], "LAK": [31.2, 31.9, 35.9], "HSE06": [46.5, 47.0, 51.3]}}], "ESR_pattern's_standard_deviation_mT": {"whole": {"r²SCAN": 83.1, "LAK": 85.2, "HSE06": 84.7}, "without_the_nucleus_that_adds_most": {"r²SCAN": 5.8, "LAK": 4.1, "HSE06": 5.5}}, "run_times": ["r²SCAN single point with spin, and hyperfine couplings, in VASP (162 atoms): 1,651 s on 16 vCPUs (Intel Xeon).", "LAK single point with spin, and hyperfine couplings, in VASP (162 atoms): 1,935 s on 16 vCPUs (AMD EPYC).", "HSE06 single point with spin, and hyperfine couplings, in VASP (162 atoms): 3,215 s on 32 vCPUs (Intel Xeon)."]}